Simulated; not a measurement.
{"title": "First ligand exchange, on GaAs(110), with one OH on each top Ga and one H on each top As: InMe₃ binds at O–H and loses Me as CH₄", "sort": "first ligand exchange", "process": "Steps of this sort occur in a precursor's half-cycle of atomic layer deposition. These molecules and this surface are one of many combinations that were calculated for comparison, and need not be a working process.", "equation": "O–H* + InMe₃ → O–InMe₂* + CH₄", "notation": "A star marks what is bound to the surface. Me is methyl.", "surface": "GaAs(110), with one OH on each top Ga and one H on each top As", "molecules": ["InMe₃, trimethylindium (TMIn)", "CH₄, methane"], "series": [{"series": "on several surfaces: InMe₃ binds at X–H and loses Me as CH₄", "what_changes": "the surface", "here": "GaAs(110), with one OH on each top Ga and one H on each top As"}, {"series": "on GaAs(110), with one OH on each top Ga and one H on each top As: MMe₃ binds at O–H and loses Me as CH₄", "what_changes": "the central atom M", "here": "In"}], "method": {"slab": "The slab was cut from the bulk crystal, with 5 atomic layers and the same ending on its back. That and the lowest 2 atomic layers are held. The best arrangements from annealing with the learned potential PET-MAD-S were at most 0.01 eV lower in DFT. The cell has r²SCAN+rVV10's own lattice constants. For this record DFT relaxed all but the 42 held atoms of the slab's 96 (Ga₃₀As₃₀H₂₄O₁₂), in a periodic cell of 11.98 by 11.30 Å at 90° (1.35 nm²) that is 27.5 Å high.", "dft": "Plane-wave PAW DFT in our DFT code, with a cutoff of 540 eV (around which the plane waves fade out), a 2×2 mesh of k-points shifted from Γ by 0.5 and 0.5 of a step, Gaussian smearing of 0.01 eV and a dipole correction. Each gas is one molecule in a box, at the same cutoff. Structures were converged on r²SCAN+rVV10's own forces, to 0.03 eV/Å unless a doubt says otherwise, by our optimiser, in which a learned potential only chooses the next point. Each energy is then a single point with a search for lower electronic states, magnetic ones included. The values in HSE06-D3(BJ), rev-vdW-DF2, RPBE and ωB97M-V are such single points on r²SCAN+rVV10's structures, and not those methods' own minima or saddles. RPBE has no dispersion term, so can put a state that dispersion binds, as it does a large adsorbed molecule, far too high.", "search": "Paths were searched with the potential PET-MAD (PET-MAD-S 1.6, learned from r²SCAN without spin), with D3(BJ) added. From 4 choices of reacting atoms it relaxed 207 poses with the bonds half made, tried to climb from 32 of them to saddles, and drove the bonds from 20 other starts, and found 51 paths, repeats included. The choices were of these sorts: at an OH bonded to one Ga, with that group's own hydrogen; at an OH bonded to one Ga, with that group's own hydrogen, from a start that also touches an OH bonded to one Ga. A second learned potential made 167 further searches for saddles and relaxed 200 poses of the adsorbed gas. 6 of the lowest paths were then tried in DFT. The record gives one that runs downhill from the gas if there is one, and otherwise the lowest, preferring those without side reactions. Each saddle has a negative curvature in DFT, and was followed down on both sides. A lower path, or another reaction altogether, may exist. Any barrier between the gas and the path's start wasn't searched for in DFT.", "zero_point_terms": "They are harmonic, from the vibrations of 19 atoms at and around the reacting bonds, with all the others held. Each is for r²SCAN+rVV10's own states, and needn't suit a method whose value is between others.", "warnings": "The optimiser's points go through the program's interface for dynamics, which can warn of a trajectory's energy whenever the search jumps to an unrelated structure. A real change of electronic state at a given structure shows against its single point, and is then listed as a doubt."}, "known_errors": ["This sort of step missed our check against measurements. Against 4 measured apparent activation energies, of silanes with silica's OH and of water with Al–CH₃, with zero-point terms added, r²SCAN+rVV10 was off by 0.27 eV on average (31% of their mean size), and too low in 2. On the same structures the error was 0.26 eV (30%) in HSE06-D3(BJ), 0.28 eV (33%) in rev-vdW-DF2, 0.48 eV (56%) in RPBE. Of 5 differences over 0.3 eV between those cases, r²SCAN+rVV10 had the right sign in 3, and was off by 0.45 eV (55%) on average. One reference was measured in supercritical CO₂, and one is our slope through two measured rates. No barrier of a metal precursor, or on a nitride, was checked. As a rough test of energies, one molecule's ligand exchanges in r²SCAN+rVV10 released this share of a whole cycle's measured heat, which includes the film's condensation: 72% for Al₂O₃.", "In 97 random steps of this kind, searched with one potential, a second search with twice the tries found a path more than 0.1 eV lower, or one with no barrier, in 16, where barriers averaged 0.9 eV. Three slower ones hadn't ended, and neither search can find a mechanism that wasn't among its routes.", "On our structures, mostly of non-metals, VASP's single points repeated 133 of r²SCAN+rVV10's barriers to 0.008 eV on average (1% of their mean size), and 159 reaction energies to 0.012 eV (1%). A finer k-mesh moved such values by under 0.01 eV on average (under 1%), and by 0.17 eV at most.", "Energies are electronic ones, extrapolated to no smearing, with no zero-point, thermal or entropy terms and no spin–orbit coupling. They hold for this slab and coverage, and the slab's size wasn't varied for this case."], "reacting_bonds": {"site_and_mechanism": "at an OH bonded to one Ga, with that group's own hydrogen, from a start that also touches an OH bonded to one Ga", "bonds_to_form": ["H66–C98", "In97–O65"], "bonds_to_break": ["O65–H66", "In97–C98"], "pairs_that_the_search_drew_together": ["In97–O61"]}, "outcome": "One saddle was found on the path.", "values": [{"quantity": "barrier", "definition": "The energy of the saddle less that of the adsorbed complex. The path itself starts 0.04 eV above the latter, and no barrier between those two was calculated.", "eV": {"r²SCAN+rVV10": 0.71, "HSE06-D3(BJ)": 0.8, "rev-vdW-DF2": 0.69, "RPBE": 0.69, "ωB97M-V": 0.89}, "agreement": "The slab's 4 methods with dispersion span 0.20 eV, or 28% of r²SCAN+rVV10's value.", "zero_point_term_to_add_eV": {"r²SCAN+rVV10": -0.12}}, {"quantity": "saddle's energy from the gas", "definition": "The energy of the saddle less that of the reactants apart. It's negative where the saddle lies below the gas's level.", "eV": {"r²SCAN+rVV10": -0.41, "HSE06-D3(BJ)": -0.33, "rev-vdW-DF2": -0.23, "RPBE": 0.7, "ωB97M-V": -0.21}, "agreement": "The slab's 4 methods with dispersion agree on the sign, and span 0.20 eV, or 49% of r²SCAN+rVV10's value. RPBE, without dispersion, has the opposite sign to r²SCAN+rVV10.", "zero_point_term_to_add_eV": {"r²SCAN+rVV10": -0.04}}, {"quantity": "reverse barrier", "definition": "The energy of the saddle less that of the path's end.", "eV": {"r²SCAN+rVV10": 1.55, "HSE06-D3(BJ)": 1.55, "rev-vdW-DF2": 1.52, "RPBE": 1.58, "ωB97M-V": 1.63}, "agreement": "The slab's 4 methods with dispersion span 0.11 eV, or 7% of r²SCAN+rVV10's value.", "zero_point_term_to_add_eV": {"r²SCAN+rVV10": -0.14}}, {"quantity": "adsorption energy", "definition": "The energy of the adsorbed complex less that of the reactants apart. It's negative where the gas binds, before it reacts. Only places near the reacting sites were searched.", "eV": {"r²SCAN+rVV10": -1.12, "HSE06-D3(BJ)": -1.13, "rev-vdW-DF2": -0.92, "RPBE": 0.0, "ωB97M-V": -1.1}, "agreement": "The slab's 4 methods with dispersion agree on the sign, and span 0.21 eV, or 19% of r²SCAN+rVV10's value.", "zero_point_term_to_add_eV": {"r²SCAN+rVV10": 0.09}}, {"quantity": "reaction energy", "definition": "The energy of the products apart less that of the reactants apart. It's negative where the step releases energy. The surface after was relaxed from this path's end, and may not be in its lowest form.", "eV": {"r²SCAN+rVV10": -1.76, "HSE06-D3(BJ)": -1.67, "rev-vdW-DF2": -1.58, "RPBE": -0.96, "ωB97M-V": -1.66}, "agreement": "The slab's 4 methods with dispersion agree on the sign, and span 0.18 eV, or 10% of r²SCAN+rVV10's value. RPBE, without dispersion, has the same sign as r²SCAN+rVV10.", "zero_point_term_to_add_eV": {"r²SCAN+rVV10": 0.05}}, {"quantity": "reaction energy before anything leaves", "definition": "The energy of the path's end less that of the reactants apart.", "eV": {"r²SCAN+rVV10": -1.96, "HSE06-D3(BJ)": -1.88, "rev-vdW-DF2": -1.74, "RPBE": -0.89, "ωB97M-V": -1.85}, "agreement": "The slab's 4 methods with dispersion agree on the sign, and span 0.22 eV, or 11% of r²SCAN+rVV10's value. RPBE, without dispersion, has the same sign as r²SCAN+rVV10.", "zero_point_term_to_add_eV": {"r²SCAN+rVV10": 0.1}}, {"quantity": "desorption energy of what leaves", "definition": "The energy of the products apart less that of the path's end. It includes the surface's relaxation afterwards, and no barrier to it was searched for.", "eV": {"r²SCAN+rVV10": 0.19, "HSE06-D3(BJ)": 0.21, "rev-vdW-DF2": 0.17, "RPBE": -0.07, "ωB97M-V": 0.19}, "agreement": "The slab's 4 methods with dispersion agree on the sign, and span 0.04 eV, or 21% of r²SCAN+rVV10's value. RPBE, without dispersion, has the opposite sign to r²SCAN+rVV10.", "zero_point_term_to_add_eV": {"r²SCAN+rVV10": -0.05}}], "rate_constants": {"about": "log₁₀ of rates in s⁻¹ over one saddle at one site, by harmonic transition-state theory. Each takes its method's energies, and r²SCAN+rVV10's quantum vibrations of the atoms that the zero-point terms cover, with those under 50 cm⁻¹ raised to that. The spread is that of the methods with dispersion. It isn't the whole error, since tunnelling, other paths, anharmonic motion and the other atoms' entropy are left out. None is given where a barrier is too low for the theory, or from a molecule that the method binds by under 3kT. They haven't been checked against measurements, and aren't rates of growth or etching.", "tables": [{"of": "From the gas over the saddle. It's for a free site and an ideal gas at 1 Torr, and holds while adsorbed molecules mostly desorb again. None is given where they would mostly fill the site.", "rates": [{"celsius": 100, "log10_per_second": {"r²SCAN+rVV10": 4.4, "HSE06-D3(BJ)": 3.4, "rev-vdW-DF2": 2.0, "RPBE": -10.5, "ωB97M-V": 1.8}, "spread_in_decades": 2.6}, {"celsius": 200, "log10_per_second": {"r²SCAN+rVV10": 3.2, "HSE06-D3(BJ)": 2.4, "rev-vdW-DF2": 1.2, "RPBE": -8.6, "ωB97M-V": 1.1}, "spread_in_decades": 2.1}, {"celsius": 300, "log10_per_second": {"r²SCAN+rVV10": 2.4, "HSE06-D3(BJ)": 1.7, "rev-vdW-DF2": 0.8, "RPBE": -7.3, "ωB97M-V": 0.7}, "spread_in_decades": 1.7}, {"celsius": 400, "log10_per_second": {"r²SCAN+rVV10": 1.8, "HSE06-D3(BJ)": 1.3, "rev-vdW-DF2": 0.5, "RPBE": -6.4, "ωB97M-V": 0.4}, "spread_in_decades": 1.4}]}, {"of": "From the adsorbed complex over the saddle. The molecule can desorb instead, so this doesn't rank gases by how readily they react.", "rates": [{"celsius": 100, "log10_per_second": {"r²SCAN+rVV10": 4.7, "HSE06-D3(BJ)": 3.5, "rev-vdW-DF2": 5.0, "RPBE": null, "ωB97M-V": 2.3}, "spread_in_decades": 2.7}, {"celsius": 200, "log10_per_second": {"r²SCAN+rVV10": 6.4, "HSE06-D3(BJ)": 5.5, "rev-vdW-DF2": 6.7, "RPBE": null, "ωB97M-V": 4.6}, "spread_in_decades": 2.1}, {"celsius": 300, "log10_per_second": {"r²SCAN+rVV10": 7.6, "HSE06-D3(BJ)": 6.8, "rev-vdW-DF2": 7.8, "RPBE": null, "ωB97M-V": 6.0}, "spread_in_decades": 1.8}, {"celsius": 400, "log10_per_second": {"r²SCAN+rVV10": 8.4, "HSE06-D3(BJ)": 7.7, "rev-vdW-DF2": 8.5, "RPBE": null, "ωB97M-V": 7.1}, "spread_in_decades": 1.4}]}, {"of": "Backwards from the path's end over the saddle. The molecule can desorb instead, so this doesn't rank gases by how readily they react.", "rates": [{"celsius": 100, "log10_per_second": {"r²SCAN+rVV10": -7.2, "HSE06-D3(BJ)": -7.3, "rev-vdW-DF2": -6.8, "RPBE": null, "ωB97M-V": -8.4}, "spread_in_decades": 1.6}, {"celsius": 200, "log10_per_second": {"r²SCAN+rVV10": -3.2, "HSE06-D3(BJ)": -3.3, "rev-vdW-DF2": null, "RPBE": null, "ωB97M-V": -4.2}}, {"celsius": 300, "log10_per_second": {"r²SCAN+rVV10": -0.6, "HSE06-D3(BJ)": -0.7, "rev-vdW-DF2": null, "RPBE": null, "ωB97M-V": null}}]}]}, "notes": ["A separate search over sites and conformers found no product of this equation alone that lies more than 0.05 eV below this path's."], "states": {"about": "All of these are r²SCAN+rVV10's, unless a key names another method. An atom's number is its place in the cell, and a bonded neighbour is any atom within about 1.3 times the sum of the covalent radii, which at a saddle can be a mere contact. Energies count from the surface before the step, with any arriving gas far away. An imaginary wavenumber is from DFT's curvature along a direction that the optimiser's model gave, so its size is a lower limit. Stiff vibrations are the harmonic ones above 1300 cm⁻¹, of the atoms around the reacting bonds alone. A slab's gap and edges are those of the whole thin slab at its k-points, surface states and underside included, so they aren't the material's own. Those points omit Γ, so they can overstate even the slab's gap, and serve only to compare states. Where a molecule has no bound empty level, its LUMO is a state of its box. The dipole is the whole cell's, and is positive where its positive end is on top.", "in_order": [{"state": "the surface before the step", "is": "a minimum", "lengths_Å": {"O65–H66": 0.96}, "stiff_vibrations_per_cm": [3812, 3814], "bonded_neighbours_Å": {"O61": "H62 0.96, Ga49 1.81", "O65": "H66 0.96, Ga51 1.81", "H66": "O65 0.96"}, "bader_charges_e": {"O61": -1.22, "O65": -1.22, "H66": 0.57}, "gap_eV": {"r²SCAN+rVV10": 2.64, "HSE06-D3(BJ)": 3.11}, "band_edges_from_the_vacuum_eV": {"r²SCAN+rVV10": {"highest_filled": -5.56, "lowest_empty": -2.92}, "HSE06-D3(BJ)": {"highest_filled": -5.82, "lowest_empty": -2.71}}, "dipole_e_Å": 0.0}, {"state": "the arriving gas", "is": "a molecule of InC₃H₉", "lengths_Å": {"In97–C98": 2.17}, "bonded_neighbours_Å": {"In97": "C98 2.17, C102 2.17, C106 2.17", "C98": "H101 1.09, H100 1.09, H99 1.09, In97 2.17"}, "bader_charges_e": {"In97": 1.23, "C98": -0.38}, "homo_lumo_gap_eV": {"r²SCAN+rVV10": 4.75, "HSE06-D3(BJ)": 5.39}}, {"state": "the adsorbed complex", "is": "a minimum off the path, the lowest that was found with the gas whole, which may lie at another site", "energy_eV": -1.12, "lengths_Å": {"In97–C98": 2.19, "In97–O61": 2.31, "In97–H62": 2.7}, "bonded_neighbours_Å": {"O61": "H62 0.98, Ga49 1.85, In97 2.31", "H62": "O61 0.98", "In97": "C98 2.19, C106 2.19, C102 2.20, O61 2.31", "C98": "H99 1.09, H101 1.09, H100 1.09, In97 2.19"}, "bader_charges_e": {"O61": -1.28, "H62": 0.61, "In97": 1.34, "C98": -0.38, "sum over the atoms from the gas": -0.04}, "gap_eV": {"r²SCAN+rVV10": 2.62, "HSE06-D3(BJ)": 3.09}, "dipole_e_Å": -0.14}, {"state": "the path's start", "is": "a minimum", "energy_eV": -1.08, "lengths_Å": {"H66–C98": 2.91, "In97–O65": 2.3, "O65–H66": 0.98, "In97–C98": 2.19, "In97–O61": 4.32}}, {"state": "the saddle", "is": "a saddle", "energy_eV": -0.41, "lengths_Å": {"H66–C98": 1.54, "In97–O65": 2.26, "O65–H66": 1.12, "In97–C98": 2.52, "In97–O61": 2.62}, "angles_deg": {"O65–H66–C98": 167, "In97–C98–H66": 57, "H66–O65–In97": 69, "C98–In97–O65": 67}, "imaginary_wavenumber_per_cm": 692, "bonded_neighbours_Å": {"O61": "H62 0.96, Ga49 1.84", "O65": "H66 1.12, Ga51 1.81, In97 2.26", "H66": "O65 1.12, In97 2.13", "In97": "H66 2.13, C106 2.16, C102 2.16, C98 2.52, O65 2.26", "C98": "H101 1.10, H100 1.10, H99 1.10, In97 2.52"}, "bader_charges_e": {"O61": -1.24, "O65": -1.27, "H66": 0.51, "In97": 1.43, "C98": -0.43}, "gap_eV": {"r²SCAN+rVV10": 2.31, "HSE06-D3(BJ)": 3.03}, "dipole_e_Å": -0.06}, {"state": "the path's end", "is": "a minimum", "energy_eV": -1.96, "lengths_Å": {"H66–C98": 1.09, "In97–O65": 2.08, "O65–H66": 2.35, "In97–C98": 3.95, "In97–O61": 2.33}, "bonded_neighbours_Å": {"O61": "H62 0.96, Ga49 1.87, In97 2.33", "O65": "Ga51 1.77, In97 2.08", "H66": "C98 1.09", "In97": "O65 2.08, O61 2.33, C102 2.16, C106 2.16", "C98": "H99 1.09, H101 1.09, H100 1.09, H66 1.09"}, "bader_charges_e": {"O61": -1.26, "O65": -1.26, "H66": 0.05, "In97": 1.47, "C98": -0.04}, "gap_eV": {"r²SCAN+rVV10": 2.62, "HSE06-D3(BJ)": 3.1}, "dipole_e_Å": 0.09}, {"state": "the surface after the step", "is": "a minimum", "lengths_Å": {"In97–O65": 2.08, "In97–O61": 2.32}, "bonded_neighbours_Å": {"O61": "H62 0.96, Ga49 1.87, In97 2.32", "O65": "Ga51 1.76, In97 2.08", "In97": "O65 2.08, O61 2.32, C102 2.16, C106 2.16"}, "bader_charges_e": {"O61": -1.26, "O65": -1.26, "In97": 1.47}, "gap_eV": {"r²SCAN+rVV10": 2.62, "HSE06-D3(BJ)": 3.09}, "band_edges_from_the_vacuum_eV": {"r²SCAN+rVV10": {"highest_filled": -5.45, "lowest_empty": -2.83}, "HSE06-D3(BJ)": {"highest_filled": -5.72, "lowest_empty": -2.63}}, "dipole_e_Å": 0.08}, {"state": "the leaving gas", "is": "a molecule of CH₄", "lengths_Å": {"H66–C98": 1.09}, "bonded_neighbours_Å": {"H66": "C98 1.09", "C98": "H101 1.09, H66 1.09, H99 1.09, H100 1.09"}, "bader_charges_e": {"H66": 0.0, "C98": 0.02}, "homo_lumo_gap_eV": {"r²SCAN+rVV10": 9.74, "HSE06-D3(BJ)": 10.18}}]}, "structures": {"about": "Positions in Å of the reacting groups and the atoms that hold them, with the vacuum along +z. The slab is periodic in its plane, so two bonded atoms may be printed a cell apart. The minima and saddles are r²SCAN+rVV10's.", "the path's start": "Ga49 4.03 11.20 16.06; Ga51 8.07 11.32 15.98; O61 4.07 9.95 17.37; H62 4.46 10.26 18.19; O65 8.45 10.19 17.40; H66 9.42 10.10 17.45; In97 7.76 10.19 19.60; C98 9.82 10.38 20.32; H99 9.87 10.44 21.41; H100 10.26 11.30 19.92; H101 10.41 9.53 20.00; C102 6.83 8.21 19.70; H103 7.41 7.50 19.10; H104 5.80 8.20 19.34; H105 6.82 7.85 20.73; C106 6.53 12.00 19.62; H107 6.31 12.26 20.66; H108 7.09 12.84 19.18; H109 5.58 11.92 19.09", "the saddle": "Ga49 4.06 11.31 16.04; Ga51 7.93 11.24 16.01; O61 4.39 10.30 17.54; H62 3.60 9.92 17.94; O65 7.68 10.05 17.35; H66 8.32 10.09 18.27; In97 6.41 10.25 19.20; C98 8.88 10.14 19.70; H99 8.56 10.11 20.75; H100 9.48 11.05 19.61; H101 9.54 9.27 19.57; C102 5.77 8.28 19.80; H103 6.51 7.55 19.47; H104 4.80 8.02 19.37; H105 5.69 8.22 20.88; C106 6.08 12.33 19.65; H107 6.10 12.49 20.73; H108 6.87 12.93 19.21; H109 5.11 12.66 19.28", "the path's end": "Ga49 4.04 11.36 15.97; Ga51 7.90 11.17 16.12; O61 4.27 10.34 17.52; H62 3.44 10.00 17.88; O65 7.59 10.02 17.43; H66 9.36 10.05 18.97; In97 6.14 10.25 18.90; C98 9.96 10.15 19.87; H99 9.30 10.14 20.74; H100 10.51 11.10 19.87; H101 10.66 9.32 19.96; C102 5.80 8.30 19.76; H103 6.63 7.64 19.50; H104 4.88 7.86 19.36; H105 5.71 8.35 20.84; C106 6.13 12.28 19.64; H107 6.22 12.30 20.72; H108 6.96 12.84 19.21; H109 5.19 12.77 19.36"}, "run_times": ["search for the step's paths with the learned potential PET-MAD and D3(BJ) (109 atoms): 5,067 s on 16 vCPUs (Intel Xeon).", "first guesses at the step's saddles with the learned potential PET-MAD and D3(BJ) (109 atoms): 438 s on 16 vCPUs (Intel Xeon).", "searches for saddles and their ends with a learned potential, and not DFT, 3 runs (109 atoms): 27 to 166 s each on one shared H100.", "turning groups about their bonds, with no energies: 2 s on 4 vCPUs (AMD EPYC).", "relaxations with a learned potential, and not DFT, 2 runs (104 to 109 atoms): 28 to 41 s each on one shared H100.", "checks of the proposed structures with the learned potential PET-MAD and D3(BJ), 2 runs (109 atoms): 57 to 213 s each on 8 vCPUs (AMD EPYC, Intel Xeon).", "r²SCAN+rVV10 relaxation in our DFT code, with the learned potential PET-MAD choosing the steps, 10 runs (96 to 109 atoms): 53 to 478 s each on 16 vCPUs (AMD EPYC, Intel Xeon).", "r²SCAN+rVV10 single point in our DFT code, with a search for lower electronic states, 13 runs (96 to 109 atoms): 147 to 744 s each on 16 vCPUs (AMD EPYC, AMD EPYC 9755, Intel Xeon).", "r²SCAN+rVV10 relaxation of a molecule in our DFT code, with the learned potential PET-MAD choosing the steps, 3 runs (5 to 13 atoms): 10 to 21 s each on 8 vCPUs (AMD EPYC).", "r²SCAN+rVV10 single point of a molecule in our DFT code, with a search for lower electronic states, 3 runs (5 to 13 atoms): 23 to 30 s each on 8 vCPUs (AMD EPYC, AMD EPYC 9755).", "r²SCAN+rVV10 search for saddles and their ends in our DFT code, with the learned potential PET-MAD choosing the steps (109 atoms): 2,119 s on 16 vCPUs (AMD EPYC).", "search for the lowest product with the learned potential PET-MAD and D3(BJ) (109 atoms): 760 s on 16 vCPUs (AMD EPYC).", "rev-vdW-DF2 single point of a molecule in our DFT code, with a search for lower electronic states, 2 runs (5 to 13 atoms): 19 to 50 s each on 8 vCPUs (AMD EPYC, Intel Xeon).", "RPBE single point of a molecule in our DFT code, with a search for lower electronic states, 2 runs (5 to 13 atoms): 10 to 12 s each on 8 vCPUs (AMD EPYC).", "HSE06-D3(BJ) single point of a molecule in our DFT code, with a search for lower electronic states, 2 runs (5 to 13 atoms): 17 to 27 s each on 8 vCPUs (AMD EPYC).", "ωB97M-V single point of a molecule in our DFT code, with a search for lower electronic states, 2 runs (5 to 13 atoms): 50 to 71 s each on 8 vCPUs (AMD EPYC).", "rev-vdW-DF2 single point in our DFT code, with a search for lower electronic states (96 atoms): 128 s on 16 vCPUs (AMD EPYC).", "RPBE single point in our DFT code, with a search for lower electronic states (96 atoms): 107 s on 16 vCPUs (AMD EPYC).", "HSE06-D3(BJ) single point in our DFT code, with a search for lower electronic states (96 atoms): 29 s on one H200.", "ωB97M-V single point in our DFT code, with a search for lower electronic states (96 atoms): 72 s on one H200.", "rev-vdW-DF2 single points on 4 structures in our DFT code, with a search for lower electronic states (109 atoms): 2,477 s on 16 vCPUs (Intel Xeon).", "RPBE single points on 4 structures in our DFT code, with a search for lower electronic states (109 atoms): 1,248 s on 16 vCPUs (Intel Xeon).", "HSE06-D3(BJ) single points on 4 structures in our DFT code, with a search for lower electronic states (109 atoms): 116 s on one H100.", "ωB97M-V single points on 4 structures in our DFT code, with a search for lower electronic states (109 atoms): 328 s on one H100.", "r²SCAN+rVV10 force constants by finite differences in our DFT code, 5 runs (96 to 109 atoms): 907 to 6,847 s each on 16 vCPUs (AMD EPYC, Intel Xeon).", "r²SCAN+rVV10 force constants by finite differences in our DFT code, 2 runs (5 to 13 atoms): 90 to 747 s each on 8 vCPUs (AMD EPYC, Intel Xeon)."]}